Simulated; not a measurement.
{"formula": "Ag3Ni(PO4)2", "space_group": "C2/m", "property": "magnetocrystalline anisotropy and orbital moments", "method": {"name": "r²SCAN with spin–orbit coupling, by second variation with a local stand-in for r²SCAN's exchange–correlation kernel in the spins' response", "program": "dft", "known_error": "On 20 ferromagnetic metals in our tests, given their measured structures and orders, it had the measured easy direction for 15 and the anisotropy constant within a factor of two for 10, but another order can reverse its sign."}, "notes": ["The finest k-mesh has 1,960 points, with 98 empty bands and a smearing of 0.1 eV.", "An element's sites are numbered as they come in the structure.", "The remaining notes are on the crystal's structure and ground state.", "r²SCAN+U can choose the wrong magnetic order, or give one to a crystal that really has none."], "caution": "The crystal's structure or ground state is in some doubt; see the notes after the results.", "values": {"anisotropy_constant_MJ_per_m3": null}, "structure": {"cell": {"a": 8.725, "b": 5.494, "c": 6.843, "beta": 94.24}, "sites": [["Ag", "2a", 0, 0, 0], ["Ag", "4i", 0.3157, 0, 0.7695], ["Ni", "2c", 0, 0, 0.5], ["P", "4i", 0.3406, 0, 0.2794], ["O", "4i", 0.2287, 0, 0.4408], ["O", "4i", 0.2463, 0, 0.0784], ["O", "8j", 0.0545, 0.2711, 0.71]], "relaxed_in": "r²SCAN+U (U = 2.4 eV on Ni)", "starting_structure": "a calculated one, made by putting other elements into a structure from the Materials Project or the Crystallography Open Database and relaxing it with the learned potential PET-OMat"}, "ground_state": {"method": "r²SCAN+U", "program": "dft", "energy_above_hull_meV_per_atom": 21, "magnetic_order": "ferromagnetic"}, "notes_on_the_results": {"notes": ["None of the figures below is given as a value, since it is an oxide or a halide that comes out as a metal, which is often false and then spoils the anisotropy.", "Spin–orbit coupling is added to the collinear state by second variation. In r²SCAN the spin moments within atomic spheres are Ag1 −0.24, Ag2 −0.09, Ni 1.68, O2 −0.08 μB. This calculation leaves out the U, so its moments and gap differ from the ground state's. The net spin moment gives μ₀M = 0.08 T.", "The easiest direction comes out as [1 0 0.38]. Spins along [−0.18 0 1] cost 0.157 meV per magnetic atom more, and along b, the hardest, 0.160. The barrier between the first two is K = 0.154 MJ/m³, to within about 0.014 from the k-points and their smearing.", "Orbital moments within atomic spheres, in second variation, with the spins along [1 0 0.38] and then along [−0.18 0 1], and positive where parallel to the atom's spin: Ag1 0.008 and 0.066; Ag2 0.031 and 0.009; Ni 0.081 and 0.084; O2 −0.001 and −0.004 μB.", "The remaining notes are on the crystal's structure and ground state.", "The ground state's Fermi level lies about 0.4 eV below a gap of about 2.1 eV, with 1 hole between them for every 14 atoms.", "The crystal comes out as a metal with its U, which suits insulators: a U favours moments, and an order of charges or orbitals that would open a gap can be missed."]}, "run_times": {"this_property": ["r²SCAN single point with force-theorem magnetic anisotropy, 2 runs (14 atoms, 245 k-points, spin-polarised): 55 s and 3.1 min (1,960-point k-mesh for the non-self-consistent bands) on 16 vCPUs (AMD EPYC).", "pymatgen, Ewald sums of magnetic dipoles: 1 s on 4 vCPUs (AMD EPYC).", "Together these used 65 vCPU-minutes."]}}